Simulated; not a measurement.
{"formula": "YVO3", "space_group": "Imma", "property": "magnetocrystalline anisotropy and orbital moments", "method": {"name": "r²SCAN with spin–orbit coupling, in the projected form, by second variation, without the spins' canting", "program": "dft", "known_error": "Our tests hardly cover such a crystal, and so don't give its error. r²SCAN has no unique form for spins that can tilt. On 60 random magnets with small cells, in the DFT code but with older PAW data and coarser k-meshes, the spin–orbit part in its multicollinear form, which we trust less, differed from the projected form's by a median of 21%, and had the other sign for 6."}, "notes": ["Spin–orbit coupling is added to the collinear state by second variation. In r²SCAN the spin moments within atomic spheres are V ±1.47 μB. This calculation leaves out the U, so its moments and gap differ from the ground state's. Without spin–orbit coupling, and on a rough k-mesh, the gap is about 0.6 eV.", "The remaining notes are on the crystal's structure and ground state.", "In our tests on oxides, the gap in r²SCAN with a U missed measured ones by 0.5 eV on average, and was about as often too wide as too narrow.", "r²SCAN+U can choose the wrong magnetic order, or give one to a crystal that really has none.", "With a U, an order of the d orbitals can distort a crystal far more than it really does."], "caution": "Some of these results are doubtful; see the notes after them.", "structure": {"cell": {"a": 5.343, "b": 7.89, "c": 5.389}, "sites": [["Y", "4e", 0, 0.25, 0.4794], ["V", "4a", 0, 0, 0], ["O", "4e", 0, 0.25, 0.8857], ["O", "8g", 0.25, 0.0664, 0.25]], "relaxed_in": "r²SCAN+U (U = 1 eV on V)", "starting_structure": "a calculated one from the Open Quantum Materials Database"}, "values": {"anisotropy_constant_MJ_per_m3": 0.079, "anisotropy_energy_meV_per_magnetic_atom": 0.028, "easy_axis": "a", "hard_axis": "b", "direction_is_clear_of_the_known_error": false, "orbital_moments_μB": {"spins along a": {"V": -0.034}, "spins along c": {"V": -0.03}}}, "ground_state": {"method": "r²SCAN+U", "program": "dft", "energy_above_hull_meV_per_atom": 60, "magnetic_order": "antiferromagnetic"}, "notes_on_the_results": {"notes": ["In the calculated order, spins are parallel out to 3.79 Å, and opposed in all of the V–V pairs at 3.95 Å and in none at 5.34 Å. The real crystal's pattern can be another.", "These values may be far off, even in sign, since it is an insulator whose V has 2 of one spin's d orbitals, and none of the other's, over 80% full.", "The easiest direction comes out as a. Spins along c cost 0.0280 meV per magnetic atom more, and along b, the hardest, 0.1353. The barrier between the first two is K = 0.079 MJ/m³. K is less than semilocal functionals usually miss by in an insulator, so which direction is easier isn't settled.", "In meV per magnetic atom, the energy along c less that along a is made of +0.0278 from spin–orbit coupling in second variation and +0.0002 from the dipolar fields between the atoms (without a sample's shape). Half the change in each element's spin–orbit energy is Y +0.0028, V +0.0250, O +0.0002. That splits what two elements cause together equally between them, and would add up to the first part if second order were exact.", "Orbital moments are means over a site's atoms, projected on orthogonalised (Löwdin) atomic orbitals, in second variation, and positive where parallel to the atom's spin.", "The dipolar part is summed over the spin density of the run without spin–orbit coupling. It leaves out each atom's field on itself, taking an atom to be all the points that lie nearest to it. With touching spheres as the atoms, it would be +0.0009 meV per magnetic atom, in place of +0.0002.", "In its projected form, r²SCAN sees the spin density only along the direction that is being tested, so a tilt of the spins away from that direction has no exchange field. Symmetry lets the spins cant when they lie along some of these directions. The projected form leaves out the energy of that canting, which can exceed the whole anisotropy, and reverse its sign. Second variation in the multicollinear form, which includes canting but can also give an ion a false anisotropy, above all one of spin ½, would make the whole energy along c less that along a +0.0333 meV per magnetic atom, in place of +0.0280.", "The finest k-mesh has 512 points, with a smearing of 0.05 eV. The directions are compared by their free energies at that smearing. The PAW data and the cutoff, of 594 eV, are the defaults of the DFT code.", "The anisotropy is for 0 K, and includes the dipolar energy. We haven't tested the orbital moments against measurements. The anisotropy belongs to the distorted crystal, and can be quite different in space group R-3c, with which the relaxation began.", "The remaining notes are on the crystal's structure and ground state.", "The crystal's relaxation began in space group R-3c with 10 atoms in the primitive cell, and didn't keep that symmetry.", "The crystal lies 60 meV per atom above another structure of this formula, a measured one (COD 1531189) in space group Pnma."]}, "run_times": {"this_property": ["r²SCAN single point, 2 runs (20 atoms, spin-polarised): 26 s (54 k-points) and 28 s (64 k-points) on 4 vCPUs (Intel Xeon).", "NumPy and SciPy, dipolar sum over the spin density: 13 s on 4 vCPUs (Intel Xeon).", "r²SCAN single point with force-theorem magnetic anisotropy, continued from the converged state, 3 runs (20 atoms, 64 k-points, spin-polarised): from 79 s to 6.1 min (512-point k-mesh for the non-self-consistent bands) on 4 vCPUs (Intel Xeon), summing to 12 min.", "Together these used 52 vCPU-minutes."]}}